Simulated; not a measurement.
{"formula": "MoSe4I", "space_group": "P-1", "property": "electric field gradients and quadrupole couplings", "method": {"name": "r²SCAN+rVV10", "program": "dft", "known_error": "In our tests on 74 crystals, 83 quadrupole couplings of various elements lay typically 10% from the measured ones, and within 25% four times in five, though small ones can be far off."}, "notes": ["The gradients are for atoms at rest. Vzz is the tensor's principal value of largest size. A coupling is the size of eQVzz/h, for the isotope's tabulated quadrupole moment Q (Stone, IAEA, INDC(NDS)-0833, 2021). A site's number counts its element's sites in the structure's order.", "Spin–orbit coupling is left out, which can move the gradients at and beside I. In our tests it moved some heavy elements' by next to nothing, and Bi's in Bi₂Se₃ by over half.", "The remaining notes are on the crystal's structure and ground state.", "The gap in r²SCAN+rVV10 is typically 20 to 30% too narrow, by our tests."], "caution": "Some of these results are doubtful; see the notes after them.", "structure": {"cell": {"a": 6.394, "b": 7.348, "c": 8.413, "alpha": 107.66, "beta": 111.81, "gamma": 100.11}, "sites": [["Mo", "2i", 0.2214, 0.0013, 0.0007], ["Se", "2i", 0.0782, 0.8805, 0.2075], ["Se", "2i", 0.13, 0.3181, 0.1384], ["Se", "2i", 0.3288, 0.8086, 0.7316], ["Se", "2i", 0.4416, 0.7319, 0.9936], ["I", "2i", 0.327, 0.2291, 0.5701]], "relaxed_in": "r²SCAN+rVV10", "starting_structure": "a calculated one from the Open Quantum Materials Database"}, "values": {"sites": {"Mo": {"Vzz_1e21_V_per_m2": 2.34, "asymmetry": 0.95, "isotope": "95Mo", "quadrupole_coupling_size_MHz": 1.25, "highest_NQR_line_MHz": 0.333}, "Se1": {"Vzz_1e21_V_per_m2": 42.2, "asymmetry": 0.01}, "Se2": {"Vzz_1e21_V_per_m2": 19.4, "asymmetry": 0.08}, "Se3": {"Vzz_1e21_V_per_m2": 28.4, "asymmetry": 0.25}, "Se4": {"Vzz_1e21_V_per_m2": 36.4, "asymmetry": 0.06}, "I": {"Vzz_1e21_V_per_m2": 41.5, "asymmetry": 0.42, "Vzz_axis": "towards a neighbouring Se", "isotope": "127I", "quadrupole_coupling_size_MHz": 690, "highest_NQR_line_MHz": 201}}}, "ground_state": {"method": "r²SCAN+rVV10", "program": "dft", "energy_above_hull_meV_per_atom": 0, "magnetic_order": "none"}, "notes_on_the_results": {"notes": ["By Löwdin's projections, I's p orbital along the axis of Vzz holds 1.57 electrons, and the two across it 1.88 each on average. These counts move charge from anions to cations, so they compare only between sites with like neighbours, and to about 0.03 electron. In our tests such counts followed large changes of a gradient, but not always those of about 10%.", "Where the asymmetry is near 1, Vzz's sign and axis say little."]}, "run_times": {"this_property": ["r²SCAN+rVV10 single point with electric field gradients (12 atoms, 120 k-points): 24 s on 16 vCPUs (Intel Xeon).", "r²SCAN+rVV10 single point (12 atoms, 120 k-points): 17 s on 16 vCPUs (AMD EPYC).", "Together these used 11 vCPU-minutes."]}}